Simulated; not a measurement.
{"step": "Ru(dmbd)* + O* → Ru(CH3C(CH)C(CH2)CH3)* + OH*", "abbreviations": {"dmbd": "2,3-dimethylbutadiene, C6H10"}, "face": "Ru(10-11)", "about": "Part of a network of reactions for the thermal atomic layer deposition of Ru on itself. The slab was cut from the crystal at rev-vdW-DF2's lattice (a = 2.711, c = 4.276 Å), and is 6.5 Å thick, with its lowest 50% of atoms held. In rev-vdW-DF2 its surface energy is 10% above that of the lowest face that was tried, (0001). In rev-vdW-DF2's tests of this slab with Cl, CO and an adatom, a finer k-mesh than the energies' moved an energy of adsorption by up to 0.02 eV (1.0%), a wider cell (where the site was the same) by 0.008 eV (0.4%), and more held layers by 0.09 eV (4.8%), where the percentages are of those energies' mean size.", "method": "Plane-wave PAW DFT in our DFT code. rev-vdW-DF2 made the structures and vibrations, from starts that learned potentials proposed, and r²SCAN+rVV10, optB88-vdW and RPBE are single points on those structures. optB88-vdW is close kin to rev-vdW-DF2, so their agreement shows little, and RPBE has no dispersion, so it binds large fragments too weakly. A star marks what is adsorbed. Each fragment is alone in its cell on a clean face, where a film that grows is crowded and rough. Energies are electronic, with no zero-point energy unless they say so. The slab is Ru56, with its lowest 28 atoms held, in a cell of 0.93 nm² by 25 Å, with a dipole correction. Its k-mesh is 2×2 shifted for structures and 3×3 for energies, which are extrapolated from a Gaussian smearing of 0.2 eV. Each energy had a search for lower electronic states. rev-vdW-DF2's also tested for a magnet, and the other methods have spin only where it found one. Wavenumbers are with the slab held still, so by the reduced mass the stretch of a bond to one of its atoms is too low, by up to about half where that atom is much the lighter. Reactants and products are each at their lowest found, and apart, from runs that aren't among those timed here. Atoms count as bonded within 1.22 times the sum of their covalent radii plus 0.1 Å, and hollows of different stacking aren't told apart.", "search": "The learned potential PET-MAD began 18 scans and 40 guesses with the bonds half made, and refined the lowest, which it also tried at 24 other places. Another learned potential climbed from 32 copies of the lowest tops. DFT tried 4 of the lowest paths, and a lower one may exist. Moves between sites and conformers are taken to be faster than the step. One calculator jumped between all these structures, which is the likely cause of any warning on its trajectory's energy.", "known_errors": ["Against 15 barriers of small molecules on Ru, Rh, Ir and NiAl, derived from measurements (three are those of functionals that match molecular beams, one of them RPBE), the mean absolute error was 0.41 eV (46% of the mean size) in rev-vdW-DF2, 0.50 (55%) in r²SCAN+rVV10, 0.35 (39%) in optB88-vdW and 0.16 (18%) in RPBE. On average rev-vdW-DF2 put the 7 from the gas 0.56 eV (77%) too low, the 5 splittings on the surface 0.29 eV (31%) too low and the 3 recombinations 0.28 eV (22%) too high. In rev-vdW-DF2, 29 differences between them of over 0.2 eV (0.87 on average) were 58% off, and 86% had the right sign. So rev-vdW-DF2 missed our pass mark (0.2 eV and 25%, with differences under 50% off and 85% right in sign). RPBE met it. Trends between faces are barely tested. No measured case had a halogen, a precursor or a large ligand, or was on Mo or a silicide.", "In all 26 whole reactions that were checked against tabulated enthalpies (of metal halides, carbonyls and RuO₄), all four methods put the way from the gaseous precursor to the film too far uphill, by a mean 1.6 to 1.9 eV a molecule (47% to 57% of the mean size). Their spread doesn't show this error, and how it's shared among the steps is unknown.", "A random 162 steps were searched again on PET-MAD alone, about three times as hard and from another seed. In rev-vdW-DF2 its top was over 0.1 eV lower (about 14% of a typical barrier) in 24, and that much higher in 11. Only 10 of the lower ones were converged saddles that lead to the products, and those were at most 0.5 eV lower.", "As a test of the program alone, VASP made r²SCAN+rVV10 single points on the same structures for 1099 steps of smaller fragments without spin. Its barriers differed from our DFT code's by a mean 0.004 eV (0.6% of their mean size), and by at most 0.03."], "outcome": "The top is a saddle that was converged on DFT's forces, with a negative curvature along its mode. DFT relaxations from its two sides gave the structures before and after it. Those could stop at 0.05 eV/Å, so either may be a shelf and no true minimum.", "top_above_the_reactants_eV": {"rev-vdW-DF2": 1.54, "r²SCAN+rVV10": 1.69, "optB88-vdW": 1.6, "RPBE": 1.26, "range": "0.43 eV, 28% of their mean size (0.15 eV without RPBE)"}, "reaction_energy_eV": {"rev-vdW-DF2": 0.22, "r²SCAN+rVV10": 0.16, "optB88-vdW": 0.34, "RPBE": 0.32, "range": "0.18 eV, 69% of their mean size (0.18 eV without RPBE)", "signs": "agree"}, "rates": {"about": "By transition-state theory, at kT/h over the highest in free energy of the top and the two sides, with no tunnelling, diffusion or count of equivalent paths. Where two fragments meet, a constant is per site, and is to be multiplied by both coverages. The adsorbate's atoms vibrate harmonically on a rigid slab, with imaginary modes and those under 50 cm⁻¹ raised to that, which understates the entropy of what is loosely bound.", "°C": [200, 300, 400], "forward": {"rev-vdW-DF2_zero_point_change_to_the_top_eV": -0.12, "rev-vdW-DF2_prefactor_over_the_top_at_300_°C_per_s": "2.0e+13", "log10_rate_constant_per_s": {"rev-vdW-DF2": [-1.9, 0.8, 2.7], "r²SCAN+rVV10": [-3.4, -0.5, 1.6], "optB88-vdW": [-2.5, 0.3, 2.3], "RPBE": [1.1, 3.3, 4.8], "range": [4.5, 3.8, 3.2], "range_without_RPBE": [1.5, 1.3, 1.1]}}, "backward": {"rev-vdW-DF2_zero_point_change_to_the_top_eV": -0.05, "rev-vdW-DF2_prefactor_over_the_top_at_300_°C_per_s": "2.5e+13", "log10_rate_constant_per_s": {"rev-vdW-DF2": [-0.2, 2.2, 3.8], "r²SCAN+rVV10": [-2.4, 0.4, 2.3], "optB88-vdW": [0.5, 2.8, 4.4], "RPBE": [3.9, 5.5, 6.7], "range": [6.3, 5.1, 4.4], "range_without_RPBE": [2.9, 2.4, 2.1]}}}, "in_rev-vdW-DF2": {"apart": {"Ru(dmbd)*": "Ru to 4 Ru; C to 2 Ru; C to 1 Ru", "O*": "O to 3 Ru", "Ru(CH3C(CH)C(CH2)CH3)*": "Ru to 4 Ru; C to 3 Ru; H to 1 Ru; C to 1 Ru", "OH*": "O to 3 Ru"}, "along_the_path": {"before": {"eV_against_the_top_on_the_structures_mesh": -1.1, "parting_C2–H4_Å": 1.1, "forming_H4–O18_Å": 2.89, "bonded": "Ru to 4 Ru; O to 3 Ru"}, "top": {"eV_against_the_top_on_the_structures_mesh": 0.0, "parting_C2–H4_Å": 1.42, "forming_H4–O18_Å": 1.25, "bonded": "Ru to 4 Ru; C to 1 Ru; O to 2 Ru"}, "after": {"eV_against_the_top_on_the_structures_mesh": -0.35, "parting_C2–H4_Å": 2.2, "forming_H4–O18_Å": 0.99, "bonded": "Ru to 4 Ru; C to 1 Ru; O to 2 Ru"}}, "at_the_top": {"bonds_to_the_slab_Å": {"Ru1–Ru(s)": [2.48, 2.57, 2.6, 2.61], "C2–Ru(s)": [2.18], "O18–Ru(s)": [2.03, 2.05]}, "own_bonds_Å": {"Ru1–C2": 2.2, "Ru1–C5": 2.2, "C2–C5": 1.46, "C5–C6": 1.5, "Ru1–C10": 2.2, "C5–C10": 1.44, "Ru1–C11": 2.21, "C10–C11": 1.43, "C10–C14": 1.51, "H4–O18": 1.25}, "bader_charge_e": -0.68, "bader_charges_e": {"Ru1": 0.3, "C2": -0.4, "C5": -0.07, "C6": 0.03, "C10": -0.08, "C11": -0.15, "C14": 0.03, "O18": -0.92}, "work_function_eV": {"clean": 5.2, "with_it": 4.29}, "d_band_centre_of_the_bonded_atoms_when_clean_eV": -1.38, "largest_move_of_a_slab_atom_Å": 0.11, "wavenumbers_cm-1": "1486i 41 77 90 110 112 119 138 156 195 206 273 298 328 348 412 444 467 489 519 563 588 691 717 784 850 886 958 976 991 1008 1045 1115 1171 1212 1252 1319 1351 1359 1360 1406 1419 1434 1443 1455 2908 2931 2962 2984 2995 3010 3032 3039 3116", "structure_Å": "Ru1 0.00 0.00 1.59; C2 -1.67 1.28 2.24; H3 -2.47 0.63 2.63; H4 -2.32 2.49 1.86; C5 -0.50 1.54 3.07; C6 0.07 2.92 3.23; H7 -0.26 3.58 2.41; H8 -0.27 3.36 4.18; H9 1.17 2.93 3.23; C10 0.07 0.41 3.75; C11 -0.51 -0.88 3.56; H12 0.06 -1.75 3.89; H13 -1.59 -1.03 3.51; C14 1.39 0.53 4.48; H15 2.11 1.15 3.94; H16 1.83 -0.46 4.65; H17 1.23 1.00 5.47; O18 -2.90 3.52 1.46; Ru(s) 1.06 -1.29 -0.24; Ru(s) 1.09 1.46 -0.28; Ru(s) -1.58 -1.38 0.06; Ru(s) -1.50 1.42 0.07; Ru(s) -3.79 2.80 -0.23; Ru(s) -1.58 4.13 0.03"}}, "run_times": ["a search for a fragment's poses with the learned potential PET-MAD (73 atoms): 551 s on 16 vCPUs (AMD EPYC).", "a search for a step's saddles with the learned potential PET-MAD (74 atoms): 1,624 s on 16 vCPUs (Intel Xeon).", "rev-vdW-DF2 search for a saddle and its ends in our DFT code, with the learned potential PET-MAD choosing the steps, 2 runs (74 atoms): 423 to 716 s each on 16 vCPUs (AMD EPYC).", "rev-vdW-DF2 relaxation of a slab in our DFT code (56 atoms): 27 s on 16 vCPUs (AMD EPYC).", "rev-vdW-DF2 single point on a slab in our DFT code, with a search for lower electronic states, 3 runs (56 to 74 atoms): 19 to 833 s each on 16 vCPUs (AMD EPYC, Intel Xeon).", "r²SCAN+rVV10 single point on a slab in our DFT code, with a search for lower electronic states, 2 runs (56 to 74 atoms): 107 to 324 s each on 16 vCPUs (AMD EPYC, Intel Xeon).", "optB88-vdW single point on a slab in our DFT code, with a search for lower electronic states, 2 runs (56 to 74 atoms): 38 to 68 s each on 16 vCPUs (AMD EPYC, Intel Xeon).", "RPBE single point on a slab in our DFT code, with a search for lower electronic states, 2 runs (56 to 74 atoms): 29 to 68 s each on 16 vCPUs (AMD EPYC).", "searches for saddles and their ends with a learned potential, and not DFT (74 atoms): 21 s on one shared H100.", "rev-vdW-DF2 force constants of an adsorbate by finite differences in our DFT code, 3 runs (74 atoms): 819 to 2,343 s each on 16 vCPUs (Intel Xeon)."]}